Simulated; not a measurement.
{"formula": "Na2Pd(SeO3)2", "space_group": "C2/m", "property": "electric field gradients and quadrupole couplings", "method": {"name": "r²SCAN", "program": "dft", "known_error": "In our tests on 74 crystals, 83 quadrupole couplings of various elements lay typically 10% from the measured ones, and within 25% four times in five, though small ones can be far off."}, "notes": ["The gradients are for atoms at rest. Vzz is the tensor's principal value of largest size. A coupling is the size of eQVzz/h, for the isotope's tabulated quadrupole moment Q (Stone, IAEA, INDC(NDS)-0833, 2021). A site's number counts its element's sites in the structure's order.", "The remaining notes are on the crystal's structure and ground state.", "In our tests on compounds of Rh, Ir, Pd, Pt or Au with oxygen or a halogen, the gap in r²SCAN was typically 30 to 50% narrower than HSE06's, which may itself be too wide."], "caution": "Some of these results are doubtful; see the notes after them.", "values": {"sites": {"Na": {"Vzz_1e21_V_per_m2": 1.27, "asymmetry": 0.94, "Vzz_axis": "along b", "isotope": "23Na", "quadrupole_coupling_size_MHz": 3.19, "highest_NQR_line_MHz": 1.81}, "Pd": {"Vzz_1e21_V_per_m2": null}, "Se": {"Vzz_1e21_V_per_m2": -34.8, "asymmetry": 0.08}, "O1": {"Vzz_1e21_V_per_m2": 14.0, "asymmetry": 0.14, "isotope": "17O", "quadrupole_coupling_size_MHz": 8.69, "highest_NQR_line_MHz": 2.6}, "O2": {"Vzz_1e21_V_per_m2": 14.2, "asymmetry": 0.55, "isotope": "17O", "quadrupole_coupling_size_MHz": 8.78, "highest_NQR_line_MHz": 2.5}}}, "structure": {"cell": {"a": 11.26, "b": 5.368, "c": 6.732, "beta": 121.18}, "sites": [["Na", "4i", 0.3539, 0, 0.214], ["Pd", "2a", 0, 0, 0], ["Se", "4i", 0.3003, 0, 0.7011], ["O", "4i", 0.41, 0, 0.6076], ["O", "8j", 0.1539, 0.2544, 0.1049]], "relaxed_in": "r²SCAN", "starting_structure": "a calculated one from the Alexandria database"}, "ground_state": {"method": "r²SCAN", "program": "dft", "energy_above_hull_meV_per_atom": 4, "magnetic_order": "none"}, "notes_on_the_results": {"notes": ["In 10²¹ V/m², Vzz comes out as −17.3 (asymmetry 0.03) at Pd. That isn't given as a value, since it's what is left of large parts that cancel, on which our codes have disagreed.", "Where the asymmetry is near 1, Vzz's sign and axis say little."]}, "run_times": {"this_property": ["r²SCAN single point with electric field gradients (11 atoms, 240 k-points): 19 s on 4 vCPUs (Intel Xeon)."]}}